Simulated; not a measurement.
{"formula": "TmTe", "space_group": "Fm-3m", "property": "stiffness", "units": {"bulk modulus": "GPa", "isotropic shear modulus": "GPa", "isotropic Young's modulus": "GPa", "elastic constant C₁₁": "GPa", "elastic constant C₁₂": "GPa", "elastic constant C₁₃": "GPa", "elastic constant C₃₃": "GPa", "elastic constant C₄₄": "GPa", "elastic constant C₆₆": "GPa"}, "notes": ["The starting structure is a measured one from the Crystallography Open Database, with 2 atoms in the primitive cell.", "Its ground states have the 4f electrons of Tm in the valence, without multiplets, so a moment is a spin moment alone. The real Tm²⁺ ion also has a larger orbital moment.", "The ground states with a U are in r²SCAN+U (U = 5 eV on Tm), LDA+U (U = 5 eV on Tm), PBE+U (U = 5 eV on Tm) and PBEsol+U (U = 5 eV on Tm).", "Each ground state has the lowest of a few collinear magnetic orders, which needn't be the real crystal's.", "A method without structure_from relaxed the crystal itself. Its time sums all of its runs on this crystal, with any search of magnetic orders. A method with structure_from starts from that ground state, whose runs its time leaves out, and so does one with relaxed_again_from, which then relaxes the crystal by its own method. Runs on elements and free atoms, which many crystals share, are mostly left out too. Machines differ, so like runs' times can differ severalfold. K-points are counted before symmetry."], "calculated": {"the local density approximation": [{"method": "LDA", "program": "dft", "structure_from": "LDA", "calculation": "small strains", "magnetic_order_of_its_ground_state": "ferromagnetic", "notes": ["The ground state's runs didn't search the filling of the open d or f shell, so a state of lower energy, perhaps with a gap, may have been missed."], "values": {"bulk modulus": 51.1, "isotropic shear modulus": 35.2, "isotropic Young's modulus": 85.9, "isotropic Poisson's ratio": 0.22, "elastic constant C₁₁": 143, "elastic constant C₁₂": 5.0, "elastic constant C₁₃": 5.0, "elastic constant C₃₃": 143, "elastic constant C₄₄": 21.6, "elastic constant C₆₆": 21.6}, "vCPU_hours": 0.75, "longest_run": "LDA relaxation in a fixed cell for the elastic constants (2 atoms, 19×19×19 k-mesh, spin-polarised, 1 step): 81 s on 16 vCPUs (Intel Xeon)"}], "GGAs": [{"method": "PBEsol", "program": "dft", "structure_from": "PBEsol", "calculation": "small strains", "magnetic_order_of_its_ground_state": "ferromagnetic", "notes": ["The ground state's runs didn't search the filling of the open d or f shell, so a state of lower energy, perhaps with a gap, may have been missed."], "values": {"bulk modulus": 45.9, "isotropic shear modulus": 31.9, "isotropic Young's modulus": 77.7, "isotropic Poisson's ratio": 0.218, "elastic constant C₁₁": 126, "elastic constant C₁₂": 5.6, "elastic constant C₁₃": 5.6, "elastic constant C₃₃": 126, "elastic constant C₄₄": 20.2, "elastic constant C₆₆": 20.2}, "vCPU_hours": 1.1, "longest_run": "PBEsol relaxation in a fixed cell for the elastic constants (2 atoms, 19×19×19 k-mesh, spin-polarised, 1 step): 2.3 min on 16 vCPUs (Intel Xeon)"}], "meta-GGAs": [], "functionals with a Hubbard U": [{"method": "LDA+U", "program": "dft", "structure_from": "LDA+U", "calculation": "small strains", "magnetic_order_of_its_ground_state": "ferromagnetic, undecided", "values": {"bulk modulus": 46.1, "isotropic shear modulus": 31.6, "isotropic Young's modulus": 77.1, "isotropic Poisson's ratio": 0.221, "elastic constant C₁₁": 121, "elastic constant C₁₂": 8.4, "elastic constant C₁₃": 8.4, "elastic constant C₃₃": 121, "elastic constant C₄₄": 21.0, "elastic constant C₆₆": 21.0}, "vCPU_hours": 0.17, "longest_run": "LDA+U relaxation in a fixed cell for the elastic constants (2 atoms, 19×19×19 k-mesh, spin-polarised, 1 step): 20 s on 16 vCPUs (AMD EPYC)"}, {"method": "PBE+U", "program": "dft", "structure_from": "PBE+U", "calculation": "small strains", "magnetic_order_of_its_ground_state": "ferromagnetic, undecided", "values": {"bulk modulus": 36.7, "isotropic shear modulus": 25.3, "isotropic Young's modulus": 61.8, "isotropic Poisson's ratio": 0.219, "elastic constant C₁₁": 89.6, "elastic constant C₁₂": 10.2, "elastic constant C₁₃": 10.2, "elastic constant C₃₃": 89.6, "elastic constant C₄₄": 18.6, "elastic constant C₆₆": 18.6}, "vCPU_hours": 0.022, "longest_run": "PBE+U relaxation in a fixed cell for the elastic constants (2 atoms, 9×9×9 k-mesh, spin-polarised, 1 step): 9 s on 4 vCPUs (AMD EPYC)"}, {"method": "PBEsol+U", "program": "dft", "structure_from": "PBEsol+U", "calculation": "small strains", "magnetic_order_of_its_ground_state": "ferromagnetic, undecided", "values": {"bulk modulus": 41.4, "isotropic shear modulus": 28.5, "isotropic Young's modulus": 69.5, "isotropic Poisson's ratio": 0.22, "elastic constant C₁₁": 107, "elastic constant C₁₂": 8.7, "elastic constant C₁₃": 8.7, "elastic constant C₃₃": 107, "elastic constant C₄₄": 19.5, "elastic constant C₆₆": 19.5}, "vCPU_hours": 0.23, "longest_run": "PBEsol+U relaxation in a fixed cell for the elastic constants (2 atoms, 19×19×19 k-mesh, spin-polarised, 1 step): 27 s on 16 vCPUs (AMD EPYC)"}, {"method": "r²SCAN+U", "program": "dft", "structure_from": "r²SCAN+U", "calculation": "small strains", "magnetic_order_of_its_ground_state": "ferromagnetic, undecided", "values": {"bulk modulus": 40.9, "isotropic shear modulus": 28.9, "isotropic Young's modulus": 70.2, "isotropic Poisson's ratio": 0.214, "elastic constant C₁₁": 101, "elastic constant C₁₂": 10.8, "elastic constant C₁₃": 10.8, "elastic constant C₃₃": 101, "elastic constant C₄₄": 21.3, "elastic constant C₆₆": 21.3}, "vCPU_hours": 1.3, "longest_run": "r²SCAN+U relaxation in a fixed cell for the elastic constants (2 atoms, 18×18×18 k-mesh, spin-polarised, 1 step): 2.4 min on 16 vCPUs (Intel Xeon)"}], "hybrid functionals": [{"method": "B3LYP", "program": "dft", "structure_from": "B3LYP", "calculation": "small strains in a hybrid", "magnetic_order_of_its_ground_state": "antiferromagnetic, undecided", "caution": "Some of these results are doubtful; see the notes after them.", "values": {"bulk modulus": 35.0, "isotropic shear modulus": 24.9, "isotropic Young's modulus": 60.4, "isotropic Poisson's ratio": 0.213, "elastic constant C₁₁": 80.6, "elastic constant C₁₂": 12.3, "elastic constant C₁₃": 12.3, "elastic constant C₃₃": 80.6, "elastic constant C₄₄": 20.1, "elastic constant C₆₆": 20.1}, "vCPU_hours": 15, "longest_run": "B3LYP relaxation in a fixed cell for the elastic constants (8 atoms, 64 k-points, spin-polarised, 1 step): 14 min on 16 vCPUs (Intel Xeon)", "notes_on_the_results": {"notes": ["The DFT code strained the relaxed crystal in B3LYP. Its stresses aren't corrected for its coarse k-mesh, since r²SCAN may not hold this insulator's state."]}}, {"method": "HSEsol", "program": "dft", "structure_from": "HSEsol", "calculation": "small strains in a hybrid", "magnetic_order_of_its_ground_state": "antiferromagnetic, undecided", "caution": "Some of these results are doubtful; see the notes after them.", "values": {"bulk modulus": 40.9, "isotropic shear modulus": 28.6, "isotropic Young's modulus": 69.6, "isotropic Poisson's ratio": 0.216, "elastic constant C₁₁": 104, "elastic constant C₁₂": 9.5, "elastic constant C₁₃": 9.5, "elastic constant C₃₃": 104, "elastic constant C₄₄": 20.2, "elastic constant C₆₆": 20.2}, "vCPU_hours": 9.5, "longest_run": "HSEsol relaxation in a fixed cell for the elastic constants (8 atoms, 64 k-points, spin-polarised, 1 step): 7.2 min on 16 vCPUs (AMD EPYC)", "notes_on_the_results": {"notes": ["The DFT code strained the relaxed crystal in HSEsol. Its stresses aren't corrected for its coarse k-mesh, since r²SCAN may not hold this insulator's state."]}}, {"method": "PBE0", "program": "dft", "structure_from": "PBE0", "calculation": "small strains in a hybrid", "magnetic_order_of_its_ground_state": "antiferromagnetic, undecided", "notes": ["The DFT code strained the relaxed crystal in PBE0. Its stresses aren't corrected for its coarse k-mesh, since r²SCAN may not hold this insulator's state."], "values": {"bulk modulus": 38.1, "isotropic shear modulus": 26.6, "isotropic Young's modulus": 64.7, "isotropic Poisson's ratio": 0.217, "elastic constant C₁₁": 93.3, "elastic constant C₁₂": 10.5, "elastic constant C₁₃": 10.5, "elastic constant C₃₃": 93.3, "elastic constant C₄₄": 19.6, "elastic constant C₆₆": 19.6}, "vCPU_hours": 10, "longest_run": "PBE0 relaxation in a fixed cell for the elastic constants (8 atoms, 64 k-points, spin-polarised, 1 step): 7.7 min on 16 vCPUs (AMD EPYC)"}]}, "without_a_value": [{"methods": ["small strains, on PBE"], "why": "It ran, and gave no value of this that we count. Its report says: Stiffness: no reliable result. A strained cell lies 7.7 meV per atom lower than it would if its stress were linear in the strain, so the stresses give no reliable elastic constants. That can happen where a strain lets an open shell's orbitals or spins settle into another state, or where the crystal is near an instability."}, {"methods": ["small strains, on RPBE"], "why": "It ran, and gave no value of this that we count. Its report says: Stiffness: no reliable result. A strained cell lies 10.6 meV per atom lower than it would if its stress were linear in the strain, so the stresses give no reliable elastic constants. That can happen where a strain lets an open shell's orbitals or spins settle into another state, or where the crystal is near an instability."}, {"methods": ["small strains, on revPBE"], "why": "It ran, and gave no value of this that we count. Its report says: Stiffness: no reliable result. A strained cell lies 9.8 meV per atom lower than it would if its stress were linear in the strain, so the stresses give no reliable elastic constants. That can happen where a strain lets an open shell's orbitals or spins settle into another state, or where the crystal is near an instability."}, {"methods": ["small strains, on BLYP"], "why": "It ran, and gave no value of this that we count. Its report says: Stiffness: no reliable result. A strained cell lies 13.1 meV per atom lower than it would if its stress were linear in the strain, so the stresses give no reliable elastic constants. That can happen where a strain lets an open shell's orbitals or spins settle into another state, or where the crystal is near an instability."}, {"methods": ["small strains, on r²SCAN"], "why": "It ran, and gave no value of this that we count. Its report says: Stiffness: no reliable result. A strained cell lies 0.6 meV per atom lower than it would if its stress were linear in the strain, so the stresses give no reliable elastic constants. That can happen where a strain lets an open shell's orbitals or spins settle into another state, or where the crystal is near an instability."}, {"methods": ["small strains in HSE06, on HSE06", "small strains in a hybrid, on r²SCAN0"], "why": "It gave no result. The electrons did not reach self-consistency."}, {"methods": ["small strains in a hybrid, on r²SCANh"], "why": "It ran, and gave no value of this that we count. Its report says: There are no elastic constants in r²SCANh. It has little or no gap there, and r²SCAN, which puts its 4f levels at the Fermi level, can't correct its stresses for the coarse k-mesh."}]}